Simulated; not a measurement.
{"material": "amorphous Ta₃₉Zr₃₃Hf₂₈ oxide", "family": "optical oxide films and glasses", "design": {"base": "Hf", "second": "Zr", "second_percent": 33, "third": "Ta", "third_percent": 39, "fourth": null, "fourth_percent": 0}, "nominal_atomic_percent": {"Hf": 8.76, "O": 68.7, "Ta": 12.21, "Zr": 10.33}, "method": "One cell of this glass, which learned potentials quenched from the melt and DFT then relaxed. One cell's values scatter about the glass's. Springs kept the hot anions from pairing. So fast a quench leaves more disorder than a real glass has, and the composition may really crystallise or unmix. VASP then calculated the cells in r²SCAN+rVV10 at one k-point, without spin. A cell counts as relaxed if no force is over 0.15 eV/Å. A learned potential proposes how the ions follow a strain or a field, and directions in which it slides are pinned. That can leave one cell's modulus a fifth too high. The moduli are Voigt's averages, an upper bound. Neighbours are counted within 1.32 times the cation's usual distance to its three nearest anions, and their means are over the cations. The mean bond length averages each kind of bond's median. The formation energy is from the elements' crystals and molecules, whose runs had their own cutoff and k-meshes, with no correction. The electrons' responses are plain r²SCAN's. The spectrum is of independent electrons on a finer mesh, with the empty bands raised by HSE06's shift. Tauc's line is fitted where α is 30,000 to 200,000 per cm, and no gap is given where it ends well below the cells' lowest transitions. The index is at 633 nm, from ε∞ in a finite field, with that spectrum's dispersion.", "check_against_measurements": {"summary": "Against measurements on dense films and bulk glasses of oxides and oxynitrides, this method's mean error, and its root-mean-square error in a change, were: density 1% low and 5% (45 cases); Young's modulus 18% low and 21% (29 cases); index 1% high and 3% (34 cases); dielectric constant κ 3% low and 37% (76 cases); Tauc gap 13% low and 23% (31 cases, and 1 with no value). Over amorphous materials of all sorts, they were 1% high and 2% for 50 bond lengths, and 1% high and 13% for 53 coordination numbers. No formation energy or thermal conductivity was compared.", "properties": {"density": {"bar": "met", "least_change_taken_as_resolved": "12%"}, "Young's modulus": {"bar": "missed, with an error in a change of 21% (23% among films), against a bar of 11% and 64% for predicting no change", "least_change_taken_as_resolved": "26%"}, "refractive index": {"bar": "missed, with an error in a change of 4.1% among films, against a bar of 3.5% and 19% for predicting no change", "least_change_taken_as_resolved": "7%"}, "dielectric constant κ": {"bar": "missed, with an error in a change of 37% (45% among films), against a bar of 15% and 90% for predicting no change", "least_change_taken_as_resolved": "57%"}, "Tauc gap": {"bar": "missed, with an error in a change of 23%, against a bar of 9% and 39% for predicting no change", "least_change_taken_as_resolved": "26%"}, "mean bond length": {"bar": "missed, with an error in a change of 2.7% among films, against a bar of 2% and 22% for predicting no change", "least_change_taken_as_resolved": "4%"}, "mean coordination number": {"bar": "missed, with an error in a change of 13% (15% among films), against a bar of 10% and 69% for predicting no change", "least_change_taken_as_resolved": "17%"}}}, "known_limit": "In the comparison with measurements, five of nine films with much La or Zr had a calculated κ of 1.6 to 1.8 times the measured one, though two of LaLuO₃ had a third too little. So a rise in κ that comes from adding either may not be real.", "atoms_in_the_cell": {"Hf": 9, "O": 68, "Ta": 12, "Zr": 10}, "density_g_per_cm3": 7.506, "youngs_modulus_gpa": 130.411, "mean_coordination": 6.194, "mean_bond_length_angstrom": 2.058, "formation_energy_ev_per_atom": -3.429, "static_dielectric_constant": 18.833, "refractive_index": 2.12, "tauc_gap_ev": 5.133, "bulk_modulus_gpa": 107.108, "shear_modulus_gpa": 50.271, "electronic_dielectric_constant": 4.334, "hse06_gap_between_levels_at_gamma_ev": 4.92, "failures": [], "structure_from_the_learned_potential": {"cubic_cell_side_angstrom": 10.86, "positions_angstrom": {"Hf": [[5.16, 5.048, 3.418], [7.534, 5.358, 8.389], [4.55, 1.908, 4.114], [7.725, 7.305, 3.02], [9.555, 6.847, 5.687], [10.021, 4.29, 3.491], [9.188, 1.466, 1.785], [1.58, 2.757, 1.329], [7.629, 4.508, 0.817]], "O": [[6.571, 8.991, 3.235], [7.206, 6.194, 10.197], [1.358, 3.211, 6.2], [3.022, 0.781, 5.283], [1.769, 8.159, 2.096], [3.187, 4.789, 9.245], [0.392, 10.006, 8.45], [5.617, 3.147, 2.885], [2.64, 2.076, 3.183], [3.069, 10.237, 7.827], [5.828, 2.453, 5.686], [2.458, 9.645, 10.609], [5.598, 5.734, 7.615], [0.081, 7.747, 4.342], [9.603, 3.095, 5.027], [7.795, 6.994, 6.971], [10.204, 10.346, 1.621], [6.207, 9.064, 6.043], [6.912, 3.424, 8.267], [3.789, 4.001, 4.607], [1.828, 7.489, 8.771], [5.381, 0.182, 7.269], [6.962, 9.74, 10.268], [5.607, 4.261, 0.254], [6.761, 5.708, 2.229], [0.127, 5.287, 5.408], [1.658, 0.788, 0.817], [7.104, 1.009, 8.647], [0.448, 4.148, 8.549], [9.063, 0.679, 10.677], [0.285, 0.647, 5.623], [4.092, 7.746, 6.591], [10.192, 6.377, 9.49], [9.627, 2.205, 7.771], [5.492, 0.083, 4.523], [8.72, 4.199, 9.844], [4.329, 6.838, 10.176], [10.524, 2.948, 0.399], [10.599, 7.826, 7.003], [9.112, 5.013, 7.065], [3.791, 9.008, 3.959], [1.47, 10.26, 3.218], [0.004, 8.659, 10.783], [8.183, 0.534, 3.179], [0.088, 1.92, 2.87], [8.626, 3.391, 2.379], [4.574, 1.152, 10.195], [9.603, 5.408, 1.182], [2.116, 2.596, 9.983], [4.756, 0.735, 2.216], [5.938, 8.224, 8.479], [7.983, 8.052, 1.198], [1.194, 4.27, 3.281], [6.071, 6.463, 4.639], [3.521, 3.243, 1.126], [2.534, 6.564, 4.547], [4.026, 2.674, 7.811], [8.963, 8.916, 8.98], [1.492, 4.879, 0.488], [8.902, 5.887, 3.922], [7.367, 2.412, 0.499], [4.924, 8.798, 1.153], [1.696, 1.444, 7.958], [2.641, 5.178, 6.919], [8.272, 10.58, 6.524], [3.969, 5.9, 2.214], [1.961, 9.292, 5.734], [8.488, 8.348, 4.644]], "Ta": [[10.625, 4.828, 10.567], [10.291, 3.562, 6.7], [0.014, 8.03, 8.822], [1.334, 10.671, 7.045], [4.963, 9.748, 2.707], [5.959, 7.193, 6.401], [1.161, 9.69, 1.113], [1.776, 8.243, 4.032], [2.064, 4.809, 5.05], [2.229, 3.433, 8.212], [1.343, 1.01, 4.088], [5.73, 2.063, 7.474]], "Zr": [[6.093, 7.915, 10.505], [3.698, 5.171, 0.377], [7.599, 10.243, 4.746], [5.287, 2.258, 0.815], [2.753, 0.593, 9.734], [8.924, 9.495, 0.103], [8.496, 2.148, 9.429], [3.507, 6.594, 8.272], [4.164, 9.883, 6.041], [7.185, 9.863, 8.089]]}}, "structure_relaxed_by_dft": {"cubic_cell_side_angstrom": 10.853, "positions_angstrom": {"Hf": [[5.18, 5.04, 3.43], [7.543, 5.373, 8.391], [4.544, 1.916, 4.105], [7.708, 7.301, 3.044], [9.549, 6.845, 5.697], [10.015, 4.317, 3.45], [9.172, 1.477, 1.77], [1.59, 2.742, 1.306], [7.622, 4.515, 0.818]], "O": [[6.572, 8.99, 3.255], [7.194, 6.19, 10.203], [1.362, 3.197, 6.167], [3.016, 0.785, 5.262], [1.775, 8.141, 2.104], [3.182, 4.771, 9.242], [0.406, 10.008, 8.5], [5.621, 3.137, 2.875], [2.641, 2.08, 3.156], [3.055, 10.243, 7.822], [5.838, 2.439, 5.684], [2.475, 9.623, 10.614], [5.605, 5.738, 7.621], [0.085, 7.711, 4.337], [9.595, 3.106, 4.988], [7.801, 7.013, 6.984], [10.193, 10.342, 1.622], [6.205, 9.071, 6.037], [6.924, 3.439, 8.264], [3.805, 3.988, 4.605], [1.796, 7.46, 8.757], [5.371, 0.183, 7.274], [6.953, 9.742, 10.283], [5.614, 4.255, 0.247], [6.762, 5.705, 2.232], [0.146, 5.29, 5.412], [1.639, 0.778, 0.803], [7.106, 1.022, 8.648], [0.45, 4.153, 8.537], [9.056, 0.681, 10.663], [0.273, 0.645, 5.614], [4.093, 7.757, 6.614], [10.132, 6.369, 9.469], [9.618, 2.21, 7.74], [5.486, 0.084, 4.512], [8.717, 4.212, 9.843], [4.323, 6.831, 10.165], [10.512, 2.944, 0.375], [10.579, 7.872, 6.991], [9.098, 5.014, 7.039], [3.789, 8.995, 3.982], [1.469, 10.258, 3.21], [10.851, 8.639, 10.786], [8.149, 0.532, 3.145], [0.085, 1.932, 2.845], [8.613, 3.391, 2.375], [4.578, 1.141, 10.176], [9.627, 5.39, 1.209], [2.105, 2.573, 9.972], [4.747, 0.74, 2.212], [5.945, 8.219, 8.479], [7.97, 8.037, 1.216], [1.205, 4.272, 3.276], [6.073, 6.472, 4.637], [3.53, 3.22, 1.104], [2.554, 6.561, 4.549], [4.023, 2.672, 7.803], [8.946, 8.906, 8.99], [1.5, 4.868, 0.483], [8.881, 5.878, 3.944], [7.38, 2.415, 0.495], [4.926, 8.772, 1.183], [1.679, 1.452, 7.933], [2.638, 5.156, 6.913], [8.273, 10.566, 6.539], [3.982, 5.869, 2.219], [1.95, 9.287, 5.735], [8.495, 8.347, 4.653]], "Ta": [[10.625, 4.823, 10.544], [10.284, 3.567, 6.66], [10.834, 8.03, 8.824], [1.303, 10.659, 7.043], [4.959, 9.748, 2.728], [5.963, 7.204, 6.41], [1.162, 9.671, 1.117], [1.78, 8.239, 4.038], [2.071, 4.803, 5.029], [2.227, 3.423, 8.184], [1.341, 1.026, 4.082], [5.741, 2.063, 7.48]], "Zr": [[6.081, 7.907, 10.515], [3.703, 5.155, 0.373], [7.6, 10.242, 4.749], [5.302, 2.245, 0.81], [2.749, 0.58, 9.718], [8.912, 9.488, 0.132], [8.512, 2.16, 9.416], [3.486, 6.577, 8.266], [4.155, 9.881, 6.049], [7.181, 9.862, 8.102]]}}, "run_times": ["melt and quench on the learned potential PET-MAD-S 1.6 (with VASP's single points, to correct its pressure), 6 runs (96 to 99 atoms): 5,385 to 12,243 s each on 4 vCPUs (AMD EPYC, Intel Xeon).", "r²SCAN+rVV10 relaxation in VASP, 6 runs (96 to 99 atoms): 619 to 966 s each on 16 vCPUs (AMD EPYC, Intel Xeon).", "r²SCAN response to a field in VASP, 4 runs (99 atoms): 1,092 to 3,848 s each on 16 vCPUs (AMD EPYC, Intel Xeon).", "r²SCAN+rVV10 force constants in VASP, 4 runs (99 atoms): 466 to 1,033 s each on 16 vCPUs (AMD EPYC, Intel Xeon).", "r²SCAN+rVV10 elastic constants in VASP, 5 runs (99 atoms): 820 to 2,060 s each on 16 vCPUs (AMD EPYC, Intel Xeon).", "HSE06 levels in VASP, 4 runs (99 atoms): 171 to 573 s each on 16 vCPUs (AMD EPYC, Intel Xeon).", "r²SCAN optical spectrum in VASP, 4 runs (99 atoms): 911 to 1,386 s each on 16 vCPUs (AMD EPYC).", "r²SCAN+rVV10 elastic constants in VASP, with no result: 812 s on 16 vCPUs (Intel Xeon)."]}